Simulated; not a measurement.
{"formula": "RbTbO2", "space_group": "R-3m", "property": "effective masses", "method": {"name": "r²SCAN without spin–orbit coupling or phonons, as the bare bands' conductivity masses, averaged over each edge's carriers at 300 K", "program": "Our DFT code and BoltzTraP2 26.3.1", "known_error": "We have no test with 4f electrons in the core, and in our tests against HSE06 with spin–orbit coupling, r²SCAN's mean masses were 8% off for the electrons of 12 semiconductors and 13% off for the holes of nine, which were mostly too light."}, "notes": ["A carrier's mass is the harmonic mean over directions.", "The distance to the next band is the least at one k-point, among the states within 0.1 eV of the edge.", "Real 4f levels, which are left out, can lie within the gap, and then take the place of a band edge.", "Coordinates of k are in the reciprocal axes of the conventional cell.", "The remaining notes are on the crystal's structure and ground state.", "Tb is calculated as trivalent, with its 4f electrons held in the core, so their moment and levels are left out. Its PAW file is pslibrary's, regenerated with an added f projector that was set by agreement with VASP.", "Tb's filled 4f level can really lie above the anions' bands, and narrow the gap greatly.", "The gap in r²SCAN is usually too narrow, unless a real 4f level lies inside it."], "structure": {"cell": {"a": 3.502, "c": 19.548}, "sites": [["Rb", "3a", 0, 0, 0], ["Tb", "3b", 0, 0, 0.5], ["O", "6c", 0, 0, 0.2256]], "relaxed_in": "r²SCAN", "starting_structure": "a calculated one, made by putting other elements into a structure from the Materials Project or the Crystallography Open Database and relaxing it with the learned potential PET-OMat"}, "values": {"electron_mass_mₑ": 0.59, "electron_masses_by_direction_mₑ": {"in the ab plane": 0.57, "along c": 0.63}, "electron_density_of_states_mass_mₑ": 1.3, "effective_density_of_conduction_states_at_300_K_per_cm3": 3.8e+19, "conduction_bottom_at": "zone-boundary point k = (0, 0.5, 1)", "distance_to_the_next_conduction_band_eV": 2.49, "hole_mass_mₑ": 2.2, "hole_masses_by_direction_mₑ": {"in the ab plane": 1.8, "along c": 3.6}, "hole_density_of_states_mass_mₑ": 6.8, "effective_density_of_valence_states_at_300_K_per_cm3": 4.4e+20, "valence_top_at": "Γ", "distance_to_the_next_valence_band_eV": 0.0}, "ground_state": {"method": "r²SCAN", "program": "our DFT code", "energy_above_hull_meV_per_atom": 0, "magnetic_order_without_4f_moments": "none"}, "notes_on_the_results": {"notes": ["Two bands meet at the valence top, to within 5 meV."]}, "run_times": {"this_property": ["Our DFT code, r²SCAN single point with band energies, 5 runs (4 atoms, 196 k-points): from 10 s (bands at 98 k-points) to 11 s (bands at 320 k-points) on 4 vCPUs (Intel Xeon), summing to 53 s.", "BoltzTraP2, band interpolation and Boltzmann transport (4 atoms, 4 bands, 609 irreducible k-points): 11 s on 4 vCPUs (AMD EPYC).", "Together these used 4.3 vCPU-minutes."]}}